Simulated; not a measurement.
{"formula": "RbMg(SO4)2", "space_group": "P-3", "property": "magnetic ordering temperature, exchange couplings and magnons", "method": {"name": "r²SCAN linear response, with a classical Monte Carlo", "program": "The DFT code and UppASD 6.0.2"}, "notes": ["These values belong to the calculated collinear order, which may well not be the real one, and another order would have others.", "The spins are turned slightly, with all the electrons free to relax, and the energy is mapped on E = −Σ J e·e over pairs of unit vectors, so a positive J favours parallel spins.", "The Curie–Weiss temperature is much rougher than an ordering temperature, and can have the wrong sign where couplings compete.", "A coupling's neighbours are the number of such pairs that an atom of its first site has, on average.", "An element's sites are numbered as they come in the structure.", "The remaining notes are on the crystal's structure and ground state.", "Without a U, r²SCAN can turn an insulating oxide or halide with moments into a metal.", "r²SCAN can give a metal moments that are too large, or that the real one lacks, and can choose the wrong order."], "caution": "Some of these results are doubtful; see the notes after them.", "structure": {"cell": {"a": 5.094, "c": 7.929}, "sites": [["Rb", "1a", 0, 0, 0], ["Mg", "1b", 0, 0, 0.5], ["S", "2d", "1/3", "2/3", 0.2863], ["O", "2d", "1/3", "2/3", 0.1006], ["O", "6g", 0.1078, 0.3618, 0.3458]], "relaxed_in": "r²SCAN", "starting_structure": "a calculated one from the Alexandria database"}, "values": {"curie_temperature_K": 62, "mean_field_temperature_K": 113, "curie_weiss_temperature_K": 108, "model_keeps_the_order": true, "magnon_bandwidth_meV": 676, "spin_wave_stiffness_meV_Å2": 402, "exchange_stiffness_pJ_per_m": 0.9, "mean_spins_with_what_they_induce_μB": {"O1": 0.22, "O2": 0.09}, "chief_couplings": [{"pair": "O1–O2", "distance_Å": 2.39, "neighbours": 3, "J_meV": 10.8}, {"pair": "O1–O2", "distance_Å": 4.9, "neighbours": 3, "J_meV": 1.0}, {"pair": "O1–O2", "distance_Å": 5.28, "neighbours": 3, "J_meV": 1.3}, {"pair": "O1–O2", "distance_Å": 5.28, "neighbours": 3, "J_meV": -0.1}, {"pair": "O2–O2", "distance_Å": 2.42, "neighbours": 2, "J_meV": 1.1}, {"pair": "O2–O2", "distance_Å": 2.84, "neighbours": 2, "J_meV": 0.6}, {"pair": "O2–O2", "distance_Å": 2.94, "neighbours": 2, "J_meV": 1.5}, {"pair": "O2–O2", "distance_Å": 3.27, "neighbours": 1, "J_meV": 0.6}, {"pair": "O2–O2", "distance_Å": 4.28, "neighbours": 1, "J_meV": 1.2}, {"pair": "O1–O1", "distance_Å": 3.35, "neighbours": 3, "J_meV": 1.2}]}, "ground_state": {"method": "r²SCAN", "program": "dft", "energy_above_hull_meV_per_atom": 71, "magnetic_order": "ferromagnetic", "kind_of_order_is_decided_in_this_method": false}, "notes_on_the_results": {"notes": ["No d or f shell in it has a moment of over 0.25 μB, so the model takes the atoms with the largest moments for its spins. Such moments needn't act as rigid spins, so its temperatures may be far off.", "An oxide or a halide without a gap is often a false metal, whose couplings can be far from the real crystal's.", "In this calculation it is a metal.", "All of one atom's couplings add up to: O1 +44.5, O2 +21.0 meV. The model fades them out between 12 and 24 Å, and each sum is of the faded ones, though the chief couplings are given whole.", "In the model this order is stable against every small turn, so no spiral, canting or other order lies lower.", "Moments this small change their size as they turn, which the model leaves out, so the temperatures may be wrong by a factor of two or more.", "The magnons are from linear spin-wave theory without anisotropy. Their stiffness is the geometric mean of three principal values that run from 350 to 520 meV Å². The higher magnons would be broadened by the electrons' spin flips. The model holds these small moments at a fixed size, so its magnons may be far off.", "The response is on a k-mesh of 648 points, with a smearing of 0.1 eV.", "A metal's distant couplings converge slowly. In our test on 142 metals of up to 16 atoms, by the force theorem, a k-mesh 1.5 times as fine, with the couplings faded out by 36 Å, changed the mean-field temperature by a median 1%. It changed those stiffnesses and magnon speeds that we would give as values by a median 3%, and one in ten by over 14%, and it reversed the order's stability against small turns in 9 of the metals.", "The remaining notes are on the crystal's structure and ground state.", "The magnetic order is undecided, since a rougher run with opposed spins, which are slight within the atomic spheres, ended near or below parallel spins and wasn't followed up.", "The ground state's Fermi level lies about 0.2 eV below a gap of about 6.6 eV, with 1 hole between them for every 12 atoms."]}, "run_times": {"this_property": ["r²SCAN single point (12 atoms, 81 k-points, spin-polarised, light settings): 9 s on 4 vCPUs (Intel Xeon).", "r²SCAN single point with exchange couplings (12 atoms, 648 k-points, spin-polarised): 6.0 min on 8 vCPUs (Intel Xeon).", "UppASD, classical Heisenberg Monte Carlo temperature scan with the model's ground state and spin waves (8 spins and 10,344 couplings per cell, supercells of some thousands of spins): 5.0 min on 2 vCPUs (AMD EPYC).", "Together these used 59 vCPU-minutes."]}}